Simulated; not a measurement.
{"formula": "Tl5Zr2F13", "space_group": "C2/m", "property": "relaxed structure and formation energy", "method": {"name": "r²SCAN", "program": "our DFT code", "known_error": "On oxides and halides in our tests, it missed measured formation enthalpies by 0.07 eV per atom and volumes by 1% on average. Its competing phases and elements may have used any of our builds. Put on one zero, their energies agreed within 0.13 meV per atom in nine of ten, but about one magnetic run in fifty ended in another state."}, "notes": ["The values with spin–orbit coupling rest on a further run, with no atom moved. All the others leave it out. In our tests on six compounds, our DFT code and VASP differed by 0.01 eV per atom on average in the coupling's effect on the formation energy.", "The hull is built from a list of measured and predicted phases of these elements, in the same method. Most of those were relaxed by a learned potential and then loosely by DFT, which in a few left the potential's cell as it was.", "In our tests the cohesive energies of 22 transition metals missed by 0.4 eV per atom on average, and a compound carries its elements' errors in proportion.", "Without spin–orbit coupling, which lowers free atoms of Tl, Pb, Bi and Po, the cohesive energy is too high.", "A label such as Tl1 counts that element's sites, in the structure's order.", "The formation energy is relative to hcp Tl, ω-Zr (lower in r²SCAN than its usual form) and F₂ molecules.", "Our list of phases has no other structure of this formula, so none was compared.", "The gap of a halide in r²SCAN is typically 25 to 35% too narrow, by our tests.", "With spin–orbit coupling a gap in r²SCAN is usually too narrow, so it needn't be nearer the real one than the gap without."], "structure": {"cell": {"a": 13.011, "b": 6.543, "c": 8.828, "beta": 95.86}, "sites": [["Tl", "2a", 0, 0, 0], ["Tl", "4i", 0.1483, 0, 0.4246], ["Tl", "4i", 0.2805, 0, 0.8374], ["Zr", "4i", 0.4249, 0, 0.2676], ["F", "2d", 0, 0.5, 0.5], ["F", "8j", 0.0424, 0.2957, 0.2479], ["F", "8j", 0.1345, 0.31, 0.9085], ["F", "8j", 0.1683, 0.3007, 0.6282]], "relaxed_in": "r²SCAN", "before_relaxation": {"source": "a calculated one from the Open Quantum Materials Database", "space_group": "C2/m", "cell": {"a": 11.999, "b": 6.359, "c": 8.681, "beta": 94.57}, "sites": [["Tl", "2a", 0, 0, 0], ["Tl", "4i", 0.1278, 0, 0.4419], ["Tl", "4i", 0.2753, 0, 0.8291], ["Zr", "4i", 0.4187, 0, 0.2638], ["F", "2d", 0, 0.5, 0.5], ["F", "8j", 0.0446, 0.2828, 0.2473], ["F", "8j", 0.1398, 0.3071, 0.9166], ["F", "8j", 0.1868, 0.3015, 0.6296]]}}, "values": {"formation_energy_eV_per_atom": -3.02, "energy_above_hull_meV_per_atom": 13, "cohesive_energy_eV_per_atom": 4.68, "band_gap_eV": 4.56, "gap_is_direct": false, "least_direct_gap_eV": 4.62, "density_g_per_cm3": 6.45, "volume_Å3_per_atom": 18.69, "magnetic_order": "none", "formation_energy_with_spin_orbit_eV_per_atom": -2.97, "band_gap_with_spin_orbit_eV": 4.37, "least_direct_gap_with_spin_orbit_eV": 4.43, "dimensions_of_bonding": 3, "is_polar": false, "nearest_neighbours_Å": {"Zr–F": 2.05, "Tl–F": 2.66}, "neighbours": {"Tl1": "8 F (4 at 2.85 and 4 at 2.93 Å)", "Tl2": "6 F (2 at 2.66, 2 at 2.76 and 2 at 2.80 Å) [distorted TlF₆ trigonal prism]", "Tl3": "8 F at 2.70 to 2.98 Å [distorted TlF₈ cube]", "Zr": "7 F at 2.05 to 2.18 Å", "F1": "2 Zr at 2.18 Å (180° apart)", "F2, F3 and F4": "1 Zr at 2.05 to 2.08 Å and 3 Tl at 2.66 to 2.98 Å"}, "shortest_distances_of_other_pairs_Å": {"Tl–Tl": 3.87, "Tl–Zr": 3.99}, "lowest_mixture_of_other_formulas": [{"formula": "Tl2ZrF6", "space_group": "C2/c", "share_of_atoms": 0.9, "formation_energy_eV_per_atom": -3.16, "structure_is_by_analogy": true}, {"formula": "TlF", "space_group": "Pbcm", "share_of_atoms": 0.1, "formation_energy_eV_per_atom": -1.882, "structure_is_from": "the Materials Project"}], "energy_above_that_mixture_meV_per_atom": 13}, "notes_on_the_results": {"notes": ["DFT reaches this structure both by itself and after a learned potential has taken the relaxation's first steps. No distortion of lower symmetry was looked for, except any that an order of spins or orbitals brings, so the crystal may be unstable against one.", "Through their 8 F, Tl1 and Tl3 each share edges with 8 Tl and 4 Zr. Through its 6 F, Tl2 shares edges with 6 Tl and 1 Zr, and corners with 4 Zr. Through its 7 F, Zr shares edges with 7 Tl, and corners with 4 Tl and 1 Zr.", "No moments survive from a start with parallel spins.", "The band gap is indirect, from a point near k = (0.14, 0, −0.45) to a point near k = (0.02, 0.56, 0.25). The least direct gap lies at a point near k = (0.05, 0.5, −0.2). Here k is in the reciprocal axes of the conventional cell."]}, "run_times": {"relaxation_and_ground_state": ["The learned potential PET-MAD, first guess at the structure, which DFT may not use (20 atoms): 16 s on 4 vCPUs (AMD EPYC).", "Our DFT code, r²SCAN single point, 3 runs (20 atoms): from 18 s (36 k-points, spin-polarised) to 61 s (18 k-points) on 4 vCPUs (Intel Xeon), summing to 98 s.", "Our DFT code, r²SCAN relaxation, 3 runs (20 atoms): from 8 s (18 k-points, 5 steps) to 20 s (30 k-points, 8 steps) on 16 vCPUs (Intel Xeon), summing to 45 s.", "Our DFT code, r²SCAN relaxation (20 atoms, 18 k-points, 6 steps): 27 s on 4 vCPUs (Intel Xeon).", "Our DFT code, r²SCAN single point with band energies, 2 runs (20 atoms, 30 k-points): 11 s (bands at 65 k-points) and 12 s (bands at 67 k-points) on 16 vCPUs (Intel Xeon).", "Our DFT code, r²SCAN single point with band energies (20 atoms, 30 k-points, bands at 10 k-points): 14 s on 4 vCPUs (Intel Xeon).", "Our DFT code, r²SCAN+SOC single point with band energies, 2 runs (20 atoms, 18 k-points): 13 s (with a search for the band edges over many further k-points) and 17 s (bands at 14 k-points) on 16 vCPUs (Intel Xeon).", "Together these used 36 vCPU-minutes."]}}